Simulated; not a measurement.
{"formula": "Ti6MnFe5", "space_group": "Cmmm", "property": "plasma frequency and Fermi velocity", "method": {"name": "r²SCAN", "program": "The DFT code and BoltzTraP2 26.3.1", "known_error": "In our tests on 28 metals, its plasma frequencies missed the measured ones by 13% in the median and were mostly too high, most of all in the magnets Fe and FeSn, at 1.7 and 2.6 times the measured."}, "notes": ["BoltzTraP2 interpolated the bands from 1576 irreducible k-points. The sums over the Fermi surface are at 300 K, without spin–orbit coupling. The plasma frequency is Drude's, unscreened. All electrons are taken to have one mean free path λ, which isn't calculated. Correlations that make electrons heavier are left out."], "values": {"plasma_frequency_eV": 4.27, "rms_fermi_velocity_1e5_m_per_s": 6.45, "resistivity_times_mean_free_path_1e-16_ohm_m2": 17.6, "lowest_plasma_frequency_eV": 4.08, "highest_plasma_frequency_eV": 4.37, "resistivity_times_mean_free_path_along_best_axis_1e-16_ohm_m2": 16.8, "resistivity_times_mean_free_path_along_worst_axis_1e-16_ohm_m2": 19.3}, "structure": {"cell": {"a": 4.158, "b": 12.472, "c": 5.882}, "sites": [["Ti", "4k", 0, 0, 0.2485], ["Ti", "8n", 0, 0.334, 0.2492], ["Mn", "2b", 0.5, 0, 0], ["Fe", "2c", 0.5, 0, 0.5], ["Fe", "4i", 0, 0.1676, 0], ["Fe", "4j", 0, 0.1669, 0.5]], "relaxed_in": "r²SCAN", "starting_structure": "a calculated one from the Alexandria database"}, "ground_state": {"method": "r²SCAN", "program": "dft", "energy_above_hull_meV_per_atom": 0, "magnetic_order": "none"}, "notes_on_the_results": {"notes": ["The plasma frequency is 4.37 eV along c, 4.36 along a and 4.08 along b, with a root mean square of 4.27. On their own k-mesh, these sums have 0.21 states per eV and atom at the Fermi level.", "The resistivity times λ is 16.8 × 10⁻¹⁶ Ω m² along c, 16.9 along a and 19.3 along b, with a harmonic mean of 17.6."]}, "run_times": {"this_property": ["r²SCAN single point with band energies, 8 runs (12 atoms, 320 k-points): from 11 s (bands at 99 k-points) to 29 s (bands at 788 k-points) on 16 vCPUs (AMD EPYC), summing to 2.8 min.", "BoltzTraP2, band interpolation and Boltzmann transport, 4 runs (12 atoms, 8 bands): from 5 s (99 irreducible k-points) to 19 s (1,576 irreducible k-points) on 4 vCPUs (AMD EPYC), summing to 38 s.", "Together these used 48 vCPU-minutes."]}}